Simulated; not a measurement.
{"formula": "AgAlBr2Cl2", "space_group": "P1", "property": "electric field gradients and quadrupole couplings", "method": {"name": "r²SCAN+rVV10", "program": "dft", "known_error": "In our tests on 74 crystals, 83 quadrupole couplings of various elements lay typically 10% from the measured ones, and within 25% four times in five, though small ones can be far off."}, "notes": ["The gradients are for atoms at rest. Vzz is the tensor's principal value of largest size. A coupling is the size of eQVzz/h, for the isotope's tabulated quadrupole moment Q (Stone, IAEA, INDC(NDS)-0833, 2021). A site's number counts its element's sites in the structure's order.", "The remaining notes are on the crystal's structure and ground state.", "r²SCAN+rVV10 puts Cu's and Ag's filled d levels too high, so such a compound's gap is typically 1 to 2 eV too narrow, and can close."], "caution": "Some of these results are doubtful; see the notes after them.", "structure": {"cell": {"a": 5.706, "b": 5.743, "c": 6.602, "alpha": 114.73, "beta": 115.67, "gamma": 89.79}, "sites": [["Ag", "1a", 0, 0, 0], ["Al", "1a", 0.7616, 0.2467, 0.5046], ["Br", "1a", 0.4332, 0.867, 0.2682], ["Br", "1a", 0.6116, 0.571, 0.7406], ["Cl", "1a", 0.1189, 0.1665, 0.7403], ["Cl", "1a", 0.8422, 0.3717, 0.2719]], "relaxed_in": "r²SCAN+rVV10", "starting_structure": "a calculated one from the Open Quantum Materials Database"}, "values": {"sites": {"Ag": {"Vzz_1e21_V_per_m2": 1.03, "asymmetry": 0.5}, "Al": {"Vzz_1e21_V_per_m2": 0.52, "asymmetry": 0.41, "isotope": "27Al", "quadrupole_coupling_size_MHz": 1.83, "highest_NQR_line_MHz": 0.531}, "Br1": {"Vzz_1e21_V_per_m2": 23.6, "asymmetry": 0.87, "isotope": "79Br", "quadrupole_coupling_size_MHz": 176, "highest_NQR_line_MHz": 98.6}, "Br2": {"Vzz_1e21_V_per_m2": 23.8, "asymmetry": 0.88, "isotope": "79Br", "quadrupole_coupling_size_MHz": 178, "highest_NQR_line_MHz": 99.7}, "Cl1": {"Vzz_1e21_V_per_m2": 10.6, "asymmetry": 0.77, "Vzz_axis": "towards a neighbouring Al", "isotope": "35Cl", "quadrupole_coupling_size_MHz": 21.0, "highest_NQR_line_MHz": 11.5}, "Cl2": {"Vzz_1e21_V_per_m2": 10.9, "asymmetry": 0.73, "Vzz_axis": "towards a neighbouring Al", "isotope": "35Cl", "quadrupole_coupling_size_MHz": 21.6, "highest_NQR_line_MHz": 11.7}}}, "ground_state": {"method": "r²SCAN+rVV10", "program": "dft", "energy_above_hull_meV_per_atom": 32, "magnetic_order": "none"}, "notes_on_the_results": {"notes": ["By Löwdin's projections, Cl1's p orbital along the axis of Vzz holds 1.70 electrons, and the two across it 1.89 each on average; Cl2's p orbital along the axis of Vzz holds 1.70 electrons, and the two across it 1.89 each on average. These counts move charge from anions to cations, so they compare only between sites with like neighbours, and to about 0.03 electron. In our tests an imbalance of under 0.2 electron followed the gradient poorly.", "Where the asymmetry is near 1, Vzz's sign and axis say little."]}, "run_times": {"this_property": ["r²SCAN+rVV10 single point with electric field gradients (6 atoms, 280 k-points): 13 s on 16 vCPUs (Intel Xeon).", "r²SCAN+rVV10 single point (6 atoms, 280 k-points): 19 s on 16 vCPUs (Intel Xeon).", "Together these used 8.5 vCPU-minutes."]}}